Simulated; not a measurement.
{"formula": "C12H14IN6O2S", "space_group": "P-1", "property": "relaxed structure and formation energy", "method": {"name": "r²SCAN+rVV10", "program": "dft", "known_error": "On molecular and organic crystals with hydrogen in our tests, none with a Hubbard U, it put 14 formation energies 0.1 eV per atom below their measured enthalpies, and made volumes 5% too small, on average. Its competing phases and elements may have used any of our builds. Put on one zero, their energies agreed within 0.13 meV per atom in nine of ten, but about one magnetic run in fifty ended in another state."}, "notes": ["The values with spin–orbit coupling rest on a further run, with no atom moved and the spins started along c. All the others leave it out.", "The formation energy leaves out zero-point energy, which matters with so much hydrogen, and in our tests those of compounds rich in N–H bonds lay 0.06 to 0.19 eV per atom below their measured enthalpies.", "The cohesive energy is relative to free atoms, and not to free molecules.", "An organic compound can lie far above the hull and still keep, since its bonds change only over high barriers.", "The groups are judged by their atoms' distances, and leave out bonds to metals.", "A label such as C1 counts that element's sites, in the structure's order.", "The formation energy is relative to graphite, H₂ molecules, O₂ molecules, N₂ molecules, orthorhombic S₈ and solid I₂.", "Our list of phases has no other structure of this formula, so none was compared.", "Its gap is called direct or indirect in the zone of the magnetic cell, which is twice as large as the crystal's primitive cell and folds its bands.", "r²SCAN+rVV10 can choose the wrong magnetic order, or give one to a crystal that really has none."], "caution": "Some of these results are doubtful; see the notes after them.", "values": {"formation_energy_eV_per_atom": -0.189, "energy_above_hull_meV_per_atom": 181, "cohesive_energy_eV_per_atom": 4.75, "band_gap_eV": 0.62, "gap_is_direct": false, "least_direct_gap_eV": 0.63, "density_g_per_cm3": 1.9, "volume_Å3_per_atom": 10.51, "magnetic_order": "antiferromagnetic", "kind_of_order_is_decided_in_this_method": true, "net_moment_μB_per_formula_unit": 0.0, "formation_energy_with_spin_orbit_eV_per_atom": -0.188, "band_gap_with_spin_orbit_eV": 0.62, "covalent_groups_of_non_metals_per_formula_unit": {"C12H6N4O2S": 1, "NH4": 2}, "dimensions_of_bonding": 0, "is_polar": false, "nearest_neighbours_Å": {"H–N": 1.02, "C–H": 1.08, "C–N": 1.33, "C–C": 1.38, "O–S": 1.45, "H–I": 2.56}, "neighbours": {"C1 and C10": "1 H at 1.09 Å, 1 N at 1.33 Å and 1 C at 1.40 Å (N–C–C 124°)", "C2, C3, C11 and C12": "1 H at 1.08 to 1.09 Å and 2 C at 1.38 to 1.40 Å (C–C–C 118 to 119°)", "C4 and C9": "3 C at 1.40 to 1.43 Å", "C5, C6, C7 and C8": "1 N at 1.33 to 1.34 Å and 2 C at 1.41 to 1.46 Å", "H1, H7 and H14": "1 N at 1.02 to 1.03 Å, facing 1 O at 1.84 to 1.97 Å (N–H···O 149 to 172°)", "H2, H4, H6, H11, H12 and H13": "1 C at 1.08 to 1.09 Å", "H3, H8 and H9": "1 N at 1.03 Å, facing 1 I at 2.56 to 2.65 Å (N–H···I 157 to 168°)", "H5 and H10": "1 N at 1.04 to 1.05 Å, facing 1 N at 1.78 to 1.86 Å (N–H···N 164 to 175°)", "O1 and O2": "1 S at 1.45 to 1.46 Å", "N1 and N5": "4 H at 1.02 to 1.05 Å", "N2 and N4": "2 C at 1.33 to 1.34 Å (118 to 119° apart)", "N3 and N6": "1 C at 1.33 to 1.34 Å and 1 S at 1.63 to 1.65 Å (C–N–S 105°)", "S": "2 O at 1.45 and 1.46 Å (112° apart) and 2 N at 1.63 and 1.65 Å", "I": "3 H (1 at 2.56, 1 at 2.62 and 1 at 2.65 Å)"}, "lowest_mixture_of_other_formulas": [{"formula": "NH4CH2O2N", "space_group": "Ibam", "share_of_atoms": 0.306, "formation_energy_eV_per_atom": -0.731, "structure_is_from": "the Materials Project"}, {"formula": "C", "share_of_atoms": 0.272}, {"formula": "C3H6N6", "space_group": "P2_1/c", "share_of_atoms": 0.167, "formation_energy_eV_per_atom": -0.23}, {"formula": "NH4I", "space_group": "P4/nmm", "share_of_atoms": 0.167, "formation_energy_eV_per_atom": -0.499, "structure_is_from": "the Materials Project"}, {"formula": "(NH4)2S5", "space_group": "P2_1/c", "share_of_atoms": 0.083, "formation_energy_eV_per_atom": -0.3, "structure_is_from": "the Materials Project"}, {"formula": "N2", "space_group": "P4_2/mnm", "share_of_atoms": 0.006, "formation_energy_eV_per_atom": -0.047, "structure_is_from": "the Materials Project"}], "energy_above_that_mixture_meV_per_atom": 181}, "structure": {"cell": {"a": 7.291, "b": 9.863, "c": 12.362, "alpha": 105.78, "beta": 97.2, "gamma": 113.43}, "sites": [["C", "2i", 0.0228, 0.3371, 0.0271], ["C", "2i", 0.0427, 0.2857, 0.914], ["C", "2i", 0.0574, 0.874, 0.1497], ["C", "2i", 0.1774, 0.9786, 0.1001], ["C", "2i", 0.1881, 0.9142, 0.9847], ["C", "2i", 0.2899, 0.1456, 0.1608], ["C", "2i", 0.3083, 0.0182, 0.9281], ["C", "2i", 0.414, 0.2467, 0.1056], ["C", "2i", 0.4177, 0.1831, 0.9879], ["C", "2i", 0.4135, 0.0459, 0.764], ["C", "2i", 0.4793, 0.7897, 0.1847], ["C", "2i", 0.4779, 0.7207, 0.0715], ["H", "2i", 0.0784, 0.4187, 0.3267], ["H", "2i", 0.0455, 0.9189, 0.2374], ["H", "2i", 0.0515, 0.665, 0.5863], ["H", "2i", 0.1008, 0.4619, 0.0806], ["H", "2i", 0.1504, 0.7495, 0.732], ["H", "2i", 0.1346, 0.3689, 0.8769], ["H", "2i", 0.1436, 0.5745, 0.6558], ["H", "2i", 0.2103, 0.2212, 0.5305], ["H", "2i", 0.3124, 0.0946, 0.4981], ["H", "2i", 0.3137, 0.2049, 0.4158], ["H", "2i", 0.3989, 0.7199, 0.2335], ["H", "2i", 0.4, 0.5938, 0.0274], ["H", "2i", 0.4103, 0.9867, 0.6751], ["H", "2i", 0.4688, 0.2928, 0.5539], ["O", "2i", 0.3465, 0.5084, 0.3158], ["O", "2i", 0.3671, 0.5333, 0.6077], ["N", "2i", 0.0651, 0.6411, 0.662], ["N", "2i", 0.0882, 0.759, 0.9232], ["N", "2i", 0.2967, 0.2241, 0.2696], ["N", "2i", 0.3088, 0.9528, 0.8177], ["N", "2i", 0.3281, 0.2042, 0.5006], ["N", "2i", 0.483, 0.6007, 0.828], ["S", "2i", 0.4546, 0.4109, 0.2953], ["I", "2i", 0.1439, 0.793, 0.428]], "relaxed_in": "r²SCAN+rVV10", "before_relaxation": {"source": "a measured one from the Crystallography Open Database", "space_group": "P-1", "cell": {"a": 7.409, "b": 9.741, "c": 12.5, "alpha": 105.6, "beta": 93.31, "gamma": 112.35}, "sites": [["C", "2i", 0.021, 0.3229, 0.011], ["C", "2i", 0.0401, 0.2713, 0.8989], ["C", "2i", 0.0622, 0.8853, 0.1609], ["C", "2i", 0.1818, 0.9858, 0.1069], ["C", "2i", 0.1917, 0.9223, 0.9929], ["C", "2i", 0.2943, 0.1509, 0.1625], ["C", "2i", 0.313, 0.0225, 0.9315], ["C", "2i", 0.4135, 0.2485, 0.102], ["C", "2i", 0.4197, 0.1842, 0.9859], ["C", "2i", 0.4209, 0.0452, 0.7664], ["C", "2i", 0.472, 0.7931, 0.1875], ["C", "2i", 0.4739, 0.723, 0.077], ["H", "2i", 0.044, 0.425, 0.319], ["H", "2i", 0.0517, 0.9245, 0.2375], ["H", "2i", 0.071, 0.669, 0.625], ["H", "2i", 0.0919, 0.431, 0.0514], ["H", "2i", 0.12, 0.707, 0.747], ["H", "2i", 0.1217, 0.3422, 0.8643], ["H", "2i", 0.143, 0.585, 0.672], ["H", "2i", 0.284, 0.252, 0.537], ["H", "2i", 0.314, 0.128, 0.514], ["H", "2i", 0.323, 0.209, 0.427], ["H", "2i", 0.3997, 0.7331, 0.2317], ["H", "2i", 0.404, 0.6131, 0.0433], ["H", "2i", 0.4242, 0.997, 0.69], ["H", "2i", 0.483, 0.265, 0.538], ["O", "2i", 0.3446, 0.512, 0.3118], ["O", "2i", 0.3793, 0.536, 0.6253], ["N", "2i", 0.0678, 0.6347, 0.6819], ["N", "2i", 0.0902, 0.7692, 0.9343], ["N", "2i", 0.3018, 0.2292, 0.27], ["N", "2i", 0.3149, 0.9546, 0.8228], ["N", "2i", 0.3495, 0.2114, 0.501], ["N", "2i", 0.487, 0.6008, 0.837], ["S", "2i", 0.4504, 0.4122, 0.2872], ["I", "2i", 0.1427, 0.7993, 0.4491]]}}, "measured": ["The calculation began from the structure of COD 4335849 (Inorganic Chemistry, 2013, doi:10.1021/ic401078z)."], "notes_on_the_results": {"notes": ["DFT reaches this structure both by itself and after a learned potential has taken the relaxation's first steps. No distortion of lower symmetry was looked for, except any that an order of spins or orbitals brings, so the crystal may be unstable against one.", "The hull is built from a list of measured and predicted phases of these elements, in the same method. Most of those were relaxed by a learned potential and then loosely by DFT, which in a few left the potential's cell as it was. Unlike the crystal, the competing phases and elements weren't searched for opposed orders of spins that no one atom holds, which could lower some of them.", "The strongest bonds, judged by their lengths, form separate C₁₂H₆O₂N₄S and NH₄ groups and single I atoms, and the shortest contact between those is H–N at 1.78 Å. Between atoms other than H it is N–N at 2.81 Å.", "Each spin is spread over several atoms or lies between them. The spin density's absolute value adds up to 1.32 μB per formula unit, and the moments within atomic spheres, without their signs, to 0.48. The state that counts as parallel spins has a net moment of 1.00 μB per formula unit, though part of that state's own spin density is opposed, so that its absolute value adds up to 1.33.", "Where a spin is spread over several atoms, as here, the gap in r²SCAN+rVV10 was typically about half of HSE06's in our tests."]}, "run_times": {"relaxation_and_ground_state": ["The learned potential PET-MAD, first guess at the structure, which DFT may not use (72 atoms): 47 s on 4 vCPUs (Intel Xeon).", "r²SCAN+rVV10 single point, 4 runs (72 atoms): from 14 s (24 k-points, light settings) to 40 s (24 k-points, spin-polarised, light settings) on 16 vCPUs (Intel Xeon), summing to 2.1 min.", "r²SCAN+rVV10 relaxation, 7 runs (72 atoms): from 66 s (60 k-points, 2 steps) to 5.5 min (24 k-points, spin-polarised, 15 steps) on 16 vCPUs (Intel Xeon), summing to 15 min.", "r²SCAN+rVV10 single point, 8 runs (72 atoms, 12 k-points, spin-polarised, light settings): 33 s to 2.0 min each on 4 vCPUs (Intel Xeon), summing to 8.1 min.", "r²SCAN+rVV10 single point, 20 runs (144 atoms, spin-polarised): from 16 s (6 k-points, light settings) to 4.1 min (36 k-points) on 16 vCPUs (Intel Xeon), summing to 27 min.", "r²SCAN+rVV10 relaxation (144 atoms, 36 k-points, spin-polarised, 8 steps): 29 min on 16 vCPUs (Intel Xeon).", "r²SCAN+rVV10 single point with band energies, 3 runs (144 atoms, spin-polarised): from 3.8 min (12 k-points, bands at 14 k-points) to 10 min (36 k-points, bands at 61 k-points) on 16 vCPUs (Intel Xeon), summing to 20 min.", "r²SCAN+rVV10+SOC single point with band energies (144 atoms, 12 k-points, bands at 14 k-points): 2.3 h on 16 vCPUs (Intel Xeon).", "Together these used 63 vCPU-hours."]}}